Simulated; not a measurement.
{"formula": "Ca2AgGe", "space_group": "Fm-3m", "property": "relaxed structure and formation energy", "method": {"name": "r²SCAN", "program": "dft", "known_error": "On alloys and other crystals with few anions or none in our tests, it missed measured formation enthalpies by 0.05 eV per atom and volumes by 1.5% on average. Its competing phases and elements may have used any of our builds. Put on one zero, their energies agreed within 0.13 meV per atom in nine of ten, but about one magnetic run in fifty ended in another state."}, "notes": ["A learned potential took the relaxation's first steps, and DFT finished it. No distortion of lower symmetry was looked for, except any that an order of spins or orbitals brings, so the crystal may be unstable against one.", "The hull is built from a list of measured and predicted phases of these elements, in the same method. Most of those were relaxed by a learned potential and then loosely by DFT, which in a few left the potential's cell as it was.", "In our tests the cohesive energies of 22 transition metals missed by 0.4 eV per atom on average, and a compound carries its elements' errors in proportion.", "The states at the Fermi level are averaged over about 0.1 eV.", "The formation energy is relative to fcc Ca, fcc Ag and diamond Ge.", "Our list of phases has no other structure of this formula, so none was compared.", "The relaxed crystal is itself among the listed phases, one from the Materials Project."], "caution": "Some of these results are doubtful; see the notes after them.", "values": {"formation_energy_eV_per_atom": -0.518, "energy_above_hull_meV_per_atom": 47, "cohesive_energy_eV_per_atom": 3.25, "band_gap_eV": 0.0, "states_at_fermi_level_per_eV_per_atom": 0.49, "unenhanced_sommerfeld_coefficient_mJ_per_K2_per_mol_of_atoms": 1.16, "density_g_per_cm3": 4.52, "volume_Å3_per_atom": 23.96, "magnetic_order": "none", "dimensions_of_bonding": 3, "is_polar": false, "nearest_neighbours_Å": {"Ca–Ag": 3.15, "Ca–Ge": 3.15}, "neighbours": {"Ca": "4 Ag at 3.15 Å, 4 Ge at 3.15 Å and 6 Ca at 3.63 Å", "Ag": "8 Ca at 3.15 Å [cube]", "Ge": "8 Ca at 3.15 Å [cube]"}, "shortest_distances_of_other_pairs_Å": {"Ag–Ge": 3.63}, "lowest_mixture_of_other_formulas": [{"formula": "Ca2Ge", "space_group": "Pnma", "share_of_atoms": 0.536, "formation_energy_eV_per_atom": -0.723, "structure_is_from": "the Materials Project"}, {"formula": "Ca2Ag7", "space_group": "Cmcm", "share_of_atoms": 0.321, "formation_energy_eV_per_atom": -0.218, "structure_is_from": "the Materials Project"}, {"formula": "CaGe", "space_group": "Cmcm", "share_of_atoms": 0.143, "formation_energy_eV_per_atom": -0.757, "structure_is_from": "the Materials Project"}], "energy_above_that_mixture_meV_per_atom": 47}, "structure": {"cell": {"a": 7.265}, "sites": [["Ca", "8c", 0.25, 0.25, 0.25], ["Ag", "4a", 0, 0, 0], ["Ge", "4b", 0.5, 0.5, 0.5]], "relaxed_in": "r²SCAN", "before_relaxation": {"source": "a calculated one from the Alexandria database", "space_group": "Fm-3m", "cell": {"a": 7.32}, "sites": [["Ca", "8c", 0.25, 0.25, 0.25], ["Ag", "4a", 0, 0, 0], ["Ge", "4b", 0.5, 0.5, 0.5]]}}, "notes_on_the_results": {"notes": ["In a separate calculation of its elastic constants at 0 K, a strain lowered the structure's energy, so it came out mechanically unstable. These values are for it undistorted.", "No moments survive from a start with parallel spins."]}, "run_times": {"relaxation_and_ground_state": ["The learned potential PET-MAD, first guess at the structure, which DFT may not use (4 atoms): 14 s on 4 vCPUs (Intel Xeon).", "r²SCAN single point, 3 runs (4 atoms): from 4 s (7×7×7 k-mesh, light settings) to 5 s (7×7×7 k-mesh, spin-polarised, light settings) on 4 vCPUs (AMD EPYC), summing to 14 s.", "r²SCAN relaxation, 2 runs (4 atoms, 4 steps): 7 s (432 k-points) and 12 s (13×13×13 k-mesh) on 4 vCPUs (AMD EPYC).", "r²SCAN single point with band energies (4 atoms, 8×8×8 k-mesh, bands at 96 k-points): 8 s on 4 vCPUs (AMD EPYC).", "Together these used 3.7 vCPU-minutes."]}}